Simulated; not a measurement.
{"formula": "CsF", "space_group": "Fm-3m", "property": "relaxed structure and ground state", "method": {"name": "r²SCAN", "program": "dft", "in_general": "The crystal is relaxed with density functional theory in a plane-wave PAW code, using r²SCAN, a meta-GGA functional, with spin. DFT starts from a learned potential's guess (PET-MAD or PET-OMat) where that lies near the starting structure, and from the starting structure too where the guess goes far. A few collinear magnetic orders are tried wherever a moment survives, and the relaxation keeps the starting symmetry unless such an order lowers it. All this is at 0 K, for perfectly ordered crystals, without zero-point energy, spin–orbit coupling, a Hubbard U or long-range dispersion forces."}, "structure": {"cell": {"a": 6.012}, "sites": [["Cs", "4a", 0, 0, 0], ["F", "4b", 0.5, 0.5, 0.5]], "relaxed_in": "r²SCAN", "starting_structure": "a measured one from the Crystallography Open Database", "before_relaxation": {"space_group": "Fm-3m", "cell": {"a": 6.008}, "sites": [["Cs", "4a", 0, 0, 0], ["F", "4b", 0.5, 0.5, 0.5]]}}, "values": {"volume_Å3_per_atom": 27.16, "density_g_per_cm3": 4.64, "formation_energy_eV_per_atom": -2.856, "cohesive_energy_eV_per_atom": 3.64, "band_gap_eV": 6.14, "least_direct_gap_eV": 6.23, "magnetic_order": "none"}, "measured": ["Measured at an unlisted temperature: a = 6.008 Å (Wyckoff, Crystal Structures, volume 1, 1963; COD 9008621). The relaxed volume is 0.2% larger."], "notes_on_the_results": {"notes": ["Relaxed CsF: space group Fm-3m, 2 atoms in the primitive cell, 27.16 Å³ per atom, 4.64 g/cm³", "Neighbours: Cs has 6 F at 3.01 Å [CsF₆ octahedron]. F has 6 Cs at 3.01 Å.", "Formation energy: −2.856 eV per atom, from bcc Cs (space group Im-3m) and F₂ molecules.", "Magnetism: no moments survive from a start with parallel spins.", "Band gap (r²SCAN): 6.14 eV, indirect, from X to Γ. The least direct gap is 6.23 eV, at X."]}, "run_times": {"this_calculation": ["r²SCAN single point, 2 runs (2 atoms): 3 s (6×6×6 k-mesh, spin-polarised) and 7 s (9×9×9 k-mesh) on 4 vCPUs (Intel Xeon).", "r²SCAN relaxation (2 atoms, 6×6×6 k-mesh, 2 steps): 10 s on 4 vCPUs (Intel Xeon).", "r²SCAN single point with band energies, 2 runs (2 atoms, 6×6×6 k-mesh): 1 s (bands at 6 k-points) and 2 s (bands at 46 k-points) on 4 vCPUs (Intel Xeon).", "Together these used 92 vCPU-seconds."]}}